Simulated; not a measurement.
{"step": "CH3NH2* → CH3NH* + H*", "face": "δ-Ni₂Si(100)", "about": "Part of a network of reactions for the thermal atomic layer deposition of Ni2Si on itself. The slab was cut from the crystal at rev-vdW-DF2's lattice (a = 5.016, b = 3.715, c = 7.040 Å), and is 6.9 Å thick, with its lowest 44% of atoms held and Ni outermost. In rev-vdW-DF2 it had the lowest surface energy, by only 1 to 3%, of 57 endings of 9 low-index faces that aren't polar, each in its smallest cell, at chemical potentials midway between those of the film's equilibria with its two neighbouring solids. In rev-vdW-DF2's tests of this slab with Cl, CO and an adatom, a finer k-mesh than the energies' moved an energy of adsorption by up to 0.007 eV (0.5%), a wider cell (where the site was the same) by 0.009 eV (0.7%), and more held layers by 0.07 eV (5.0%), where the percentages are of those energies' mean size. The film is taken to be this form of the crystal, though it may grow in another, or be amorphous.", "method": "Plane-wave PAW DFT in our DFT code. rev-vdW-DF2 made the structures and vibrations, from starts that learned potentials proposed, and r²SCAN+rVV10, optB88-vdW and RPBE are single points on those structures. optB88-vdW is close kin to rev-vdW-DF2, so their agreement shows little, and RPBE has no dispersion, so it binds large fragments too weakly. A star marks what is adsorbed. Each fragment is alone in its cell on a clean face, where a film that grows is crowded and rough. Energies are electronic, with no zero-point energy unless they say so. The slab is Ni48Si24, with its lowest 32 atoms held, in a cell of 1.05 nm² by 25 Å, with a dipole correction. Its k-mesh is 2×2 shifted for structures and 3×3 for energies, which are extrapolated from a Gaussian smearing of 0.2 eV. Each energy had a search for lower electronic states. rev-vdW-DF2's also tested for a magnet, and the other methods have spin only where it found one. Wavenumbers are with the slab held still, so by the reduced mass the stretch of a bond to one of its atoms is too low, by up to about half where that atom is much the lighter. Reactants and products are each at their lowest found, and apart, from runs that aren't among those timed here. Free molecules and solids were relaxed in rev-vdW-DF2 too, in cells and meshes of their own, and each method has one cutoff for them and the slab. Atoms count as bonded within 1.22 times the sum of their covalent radii plus 0.1 Å, and hollows of different stacking aren't told apart.", "search": "The learned potential PET-MAD began 18 scans and 40 guesses with the bonds half made, and refined the lowest, which it also tried at 24 other places. Another learned potential climbed from 32 copies of the lowest tops. DFT tried 4 of the lowest paths, and a lower one may exist. Moves between sites and conformers are taken to be faster than the step. One calculator jumped between all these structures, which is the likely cause of any warning on its trajectory's energy.", "known_errors": ["Against 15 barriers of small molecules on Ru, Rh, Ir and NiAl, derived from measurements (three are those of functionals that match molecular beams, one of them RPBE), the mean absolute error was 0.41 eV (46% of the mean size) in rev-vdW-DF2, 0.50 (55%) in r²SCAN+rVV10, 0.35 (39%) in optB88-vdW and 0.16 (18%) in RPBE. On average rev-vdW-DF2 put the 7 from the gas 0.56 eV (77%) too low, the 5 splittings on the surface 0.29 eV (31%) too low and the 3 recombinations 0.28 eV (22%) too high. In rev-vdW-DF2, 29 differences between them of over 0.2 eV (0.87 on average) were 58% off, and 86% had the right sign. So rev-vdW-DF2 missed our pass mark (0.2 eV and 25%, with differences under 50% off and 85% right in sign). RPBE met it. Trends between faces are barely tested. No measured case had a halogen, a precursor or a large ligand, or was on Mo or a silicide.", "A random 162 steps were searched again on PET-MAD alone, about three times as hard and from another seed. In rev-vdW-DF2 its top was over 0.1 eV lower (about 14% of a typical barrier) in 24, and that much higher in 11. Only 10 of the lower ones were converged saddles that lead to the products, and those were at most 0.5 eV lower.", "As a test of the program alone, VASP made r²SCAN+rVV10 single points on the same structures for 1099 steps of smaller fragments without spin. Its barriers differed from our DFT code's by a mean 0.004 eV (0.6% of their mean size), and by at most 0.03."], "outcome": "The top is a saddle that was converged on DFT's forces, with a negative curvature along its mode. DFT relaxations from its two sides gave the structures before and after it. Those could stop at 0.05 eV/Å, so either may be a shelf and no true minimum.", "top_above_the_reactants_eV": {"rev-vdW-DF2": 1.39, "r²SCAN+rVV10": 1.45, "optB88-vdW": 1.43, "RPBE": 1.63, "range": "0.24 eV, 16% of their mean size (0.06 eV without RPBE)"}, "top_above_the_free_molecule_eV": {"rev-vdW-DF2": -0.05, "r²SCAN+rVV10": -0.14, "optB88-vdW": -0.01, "RPBE": 0.76, "range": "0.90 eV, 375% of their mean size (0.13 eV without RPBE)", "signs": "differ, but only by RPBE's"}, "reaction_energy_eV": {"rev-vdW-DF2": 0.18, "r²SCAN+rVV10": 0.14, "optB88-vdW": 0.23, "RPBE": 0.37, "range": "0.23 eV, 100% of their mean size (0.09 eV without RPBE)", "signs": "agree"}, "rates": {"about": "By transition-state theory, at kT/h over the highest in free energy of the top and the two sides, with no tunnelling, diffusion or count of equivalent paths. Where two fragments meet, a constant is per site, and is to be multiplied by both coverages. The adsorbate's atoms vibrate harmonically on a rigid slab, with imaginary modes and those under 50 cm⁻¹ raised to that, which understates the entropy of what is loosely bound.", "°C": [200, 300, 400], "forward": {"rev-vdW-DF2_zero_point_change_to_the_top_eV": -0.18, "rev-vdW-DF2_prefactor_over_the_top_at_300_°C_per_s": "1.5e+12", "log10_rate_constant_per_s": {"rev-vdW-DF2": [-0.7, 1.6, 3.2], "r²SCAN+rVV10": [-1.4, 1.0, 2.7], "optB88-vdW": [-1.2, 1.2, 2.8], "RPBE": [-3.3, -0.5, 1.4], "range": [2.6, 2.1, 1.8], "range_without_RPBE": [0.7, 0.6, 0.5]}}, "backward": {"rev-vdW-DF2_zero_point_change_to_the_top_eV": -0.02, "rev-vdW-DF2_prefactor_over_the_top_at_300_°C_per_s": "1.2e+13", "log10_rate_constant_per_s": {"rev-vdW-DF2": [0.4, 2.6, 4.2], "r²SCAN+rVV10": [-0.7, 1.7, 3.4], "optB88-vdW": [0.3, 2.6, 4.2], "RPBE": [-0.2, 2.1, 3.8], "range": [1.1, 0.9, 0.8], "range_without_RPBE": [1.1, 0.9, 0.8]}}, "from_the_gas": {"about": "Of an ideal gas that is trapped at every collision, and then either leaves or takes this step, on 15 sites a nm².", "collisions_per_site_and_s_at_10_Pa": [14000.0, 13000.0, 12000.0], "log10_chance_per_collision": {"rev-vdW-DF2": [-2.9, -3.0, -3.1], "r²SCAN+rVV10": [-1.9, -2.2, -2.4], "optB88-vdW": [-3.2, -3.3, -3.3], "RPBE": [-11.5, -10.1, -9.1], "range": [9.6, 7.9, 6.7], "range_without_RPBE": [1.3, 1.1, 0.9]}}}, "in_rev-vdW-DF2": {"apart": {"CH3NH2*": "N to 1 Ni", "CH3NH*": "N to 1 Ni and 1 Si", "H*": "H to 2 Ni"}, "along_the_path": {"before": {"eV_against_the_top_on_the_structures_mesh": -0.77, "parting_N5–H6_Å": 1.03, "bonded": "N to 1 Si"}, "top": {"eV_against_the_top_on_the_structures_mesh": 0.0, "parting_N5–H6_Å": 1.42, "bonded": "N to 1 Ni and 1 Si; H to 1 Ni"}, "after": {"eV_against_the_top_on_the_structures_mesh": -1.28, "parting_N5–H6_Å": 3.18, "bonded": "N to 1 Ni and 1 Si; H to 2 Ni"}}, "at_the_top": {"bonds_to_the_slab_Å": {"N5–Si(s)": [1.95], "N5–Ni(s)": [2.1], "H6–Ni(s)": [1.53]}, "own_bonds_Å": {"C1–H2": 1.1, "C1–H3": 1.1, "C1–H4": 1.1, "C1–N5": 1.49, "N5–H7": 1.03}, "bader_charge_e": -0.29, "bader_charges_e": {"C1": 0.29, "H2": 0.04, "H3": 0.04, "H4": 0.02, "N5": -1.17, "H6": 0.1, "H7": 0.39}, "work_function_eV": {"clean": 4.95, "with_it": 4.22}, "d_band_centre_of_the_bonded_atoms_when_clean_eV": -1.34, "largest_move_of_a_slab_atom_Å": 0.08, "wavenumbers_cm-1": "1043i 89 120 169 241 269 462 541 969 1009 1066 1108 1289 1391 1432 1440 1779 2947 3024 3030 3325", "structure_Å": "C1 0.00 0.00 2.18; H2 -0.55 0.86 1.78; H3 -0.68 -0.85 2.27; H4 0.43 0.26 3.15; N5 1.08 -0.35 1.22; H6 2.08 0.62 1.52; H7 1.62 -1.16 1.54; Si(s) 0.61 -0.67 -0.64; Ni(s) 2.18 1.00 0.05"}}, "notes": ["No barrier was sought between the gas and its adsorbed state."], "run_times": ["a search for a fragment's poses with the learned potential PET-MAD (79 atoms): 163 s on 16 vCPUs (AMD EPYC).", "a search for a step's saddles with the learned potential PET-MAD (79 atoms): 1,198 s on 16 vCPUs (Intel Xeon).", "rev-vdW-DF2 search for a saddle and its ends in our DFT code, with the learned potential PET-MAD choosing the steps, 2 runs (79 atoms): 646 to 1,018 s each on 16 vCPUs (AMD EPYC, Intel Xeon).", "rev-vdW-DF2 relaxation of a slab in our DFT code (72 atoms): 23 s on 16 vCPUs (AMD EPYC).", "rev-vdW-DF2 single point on a slab in our DFT code, with a search for lower electronic states, 3 runs (72 to 79 atoms): 17 to 615 s each on 16 vCPUs (AMD EPYC, Intel Xeon).", "r²SCAN+rVV10 single point on a slab in our DFT code, with a search for lower electronic states, 2 runs (72 to 79 atoms): 100 to 175 s each on 16 vCPUs (AMD EPYC).", "optB88-vdW single point on a slab in our DFT code, with a search for lower electronic states, 2 runs (72 to 79 atoms): 37 to 85 s each on 16 vCPUs (AMD EPYC, Intel Xeon).", "RPBE single point on a slab in our DFT code, with a search for lower electronic states, 2 runs (72 to 79 atoms): 30 to 73 s each on 16 vCPUs (AMD EPYC).", "searches for saddles and their ends with a learned potential, and not DFT (79 atoms): 7 s on one shared H100.", "rev-vdW-DF2 force constants of an adsorbate by finite differences in our DFT code, 2 runs (79 atoms): 290 to 685 s each on 16 vCPUs (AMD EPYC)."]}